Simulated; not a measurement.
{"formula": "BaHg(SeO4)2", "space_group": "R-3", "property": "effective masses", "method": {"name": "r²SCAN without spin–orbit coupling or phonons, as the bare bands' conductivity masses, averaged over each edge's carriers at 300 K", "program": "The DFT code and BoltzTraP2 26.3.1", "known_error": "We have no test on bands as narrow as its holes', whose masses depend strongly on the functional, and whose real carriers often hop as small polarons, while in our tests the electrons' masses of 12 semiconductors were 8% off HSE06's."}, "notes": ["A carrier's mass is the harmonic mean over directions.", "The distance to the next band is the least at one k-point, among the states within 0.1 eV of the edge.", "Spin–orbit coupling on its heavy atoms can change the masses markedly.", "Coordinates of k are in the reciprocal axes of the conventional cell.", "The remaining notes are on the crystal's structure and ground state.", "The gap in r²SCAN is typically 20 to 30% too narrow, by our tests."], "values": {"electron_mass_mₑ": 0.51, "electron_masses_by_direction_mₑ": {"in the ab plane": 0.48, "along c": 0.59}, "electron_density_of_states_mass_mₑ": 0.5, "effective_density_of_conduction_states_at_300_K_per_cm3": 8.8e+18, "conduction_bottom_at": "Γ", "distance_to_the_next_conduction_band_eV": 2.34, "hole_mass_mₑ": 3.5, "hole_masses_by_direction_mₑ": {"in the ab plane": 2.6, "along c": 11}, "hole_density_of_states_mass_mₑ": 7.6, "effective_density_of_valence_states_at_300_K_per_cm3": 5.2e+20, "valence_top_at": "zone-boundary point k = (0.5, 0, 0.5)", "distance_to_the_next_valence_band_eV": 0.11}, "structure": {"cell": {"a": 5.204, "c": 22.961}, "sites": [["Ba", "3a", 0, 0, 0], ["Hg", "3b", 0, 0, 0.5], ["Se", "6c", 0, 0, 0.2492], ["O", "6c", 0, 0, 0.3211], ["O", "18f", 0.018, 0.3765, 0.4386]], "relaxed_in": "r²SCAN", "starting_structure": "a calculated one from the Alexandria database"}, "ground_state": {"method": "r²SCAN", "program": "dft", "energy_above_hull_meV_per_atom": 27, "magnetic_order": "none"}, "run_times": {"this_property": ["r²SCAN single point with band energies (12 atoms, 49 k-points, bands at 56 k-points): 17 s on 4 vCPUs (Intel Xeon).", "r²SCAN single point with band energies, 4 runs (12 atoms, 49 k-points): from 16 s (bands at 298 k-points) to 27 s (bands at 320 k-points) on 16 vCPUs (Intel Xeon), summing to 80 s.", "BoltzTraP2, band interpolation and Boltzmann transport (12 atoms, 5 bands, 494 irreducible k-points): 12 s on 4 vCPUs (AMD EPYC).", "Together these used 23 vCPU-minutes."]}}